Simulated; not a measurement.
{"material": "amorphous SiO₂/largely crystalline HfO₂ with an oxide layer of 75% Al and 25% Pb", "family": "dipole layers between amorphous silica and largely crystalline hafnia", "design": {"dopant": "Pb", "codopant": "Al", "share": 75}, "added_cations_1e14_per_cm2": {"Al": 5.44, "Pb": 1.81}, "method": "Learned potentials made this structure. NEP89 quenched the two films, and PET-MAD relaxed them, and then, with every mass set to 25 u, melted the middle of the stack at 5000 K, held it at 3200 K for 4.5 ps, cooled it to 1400 K in 9 ps and then to 100 K, and relaxed it. r²SCAN at 500 eV (PAW, Γ point, dipole correction) then relaxed it for up to 12 steps, towards 0.12 eV/Å. Atoms tagged 0 stayed where the potentials put them, and those tagged 2 moved as one body. The undoped stacks' and crystalline oxides' values were calculated beforehand in the DFT code, with the same PAW files. A threshold shift is the vacuum step of a blank, which is the same stack with a layer of HfO₂, less this stack's.", "check_against_measurements": "This method missed its check: for six elements, differences between mean shifts were 0.32 V off, where 0.25 was allowed and predicting no change gives 0.44. That supports a large change's direction, and not its size. The other quantities are unchecked. Measured with Al alone, in other stacks: +40 mV for each 10¹⁴/cm² (Suarez-Segovia et al., IEEE Electron Device Letters), and +0.12 V for 0.56 nm of its oxide (Zheng et al., IEEE Transactions on Electron Devices, 2022). No measured shift was compared for Pb.", "limits": "There is no silicon channel, gate metal or fixed charge, and the layer was put at the interface by hand. The potentials have no explicit long-range electrostatics. PET-MAD's energies favour large dipoles more than r²SCAN's do, so it probably exaggerates differences between layers. The slab's free faces can set its gap. The melt's height is fixed by an assumed volume for each oxide, which the added thickness mostly repeats.", "note": "This is one small glass. Its step scatters from glass to glass by 0.6 to 1.2 V, depending on the layer, so only the mean of many is a prediction. A state's shares are as the DFT code divides it among the atoms, and another division would give other shares.", "zero_of_the_shifts": "The blank only adds HfO₂ to HfO₂, which should shift nothing, yet its vacuum step lies 0.26 ± 0.05 V from that of the stack with no layer, for an unknown cause. So the zero of these shifts is unsure by about that much, and those from the blank were mostly more negative than the measured ones. This layer's mean shift is negative from the blank and positive from the stack with no layer, so the calculation doesn't show which way it moves a threshold.", "threshold_shift_of_all_cells_V": {"mean": -0.208, "standard_error": 0.081, "cells": 128, "mean_from_the_stack_with_no_layer": 0.057}, "r2SCAN": {"vacuum_step_hafnia_less_silica_eV": -2.758, "slab_gap_eV": 3.516, "highest_filled_state_shares": {"Si": 0.03, "O": 0.96, "Hf": 0.0, "Al": 0.01, "Pb": 0.0}, "lowest_empty_state_shares": {"Si": 0.0, "O": 0.38, "Hf": 0.12, "Al": 0.01, "Pb": 0.48}, "threshold_shift_V": 0.357, "largest_force_left_eV_per_angstrom": 0.115, "dopants": {"Al": {"effective_coordination_number": 4.28, "oxygen_bond_angstrom": 1.798, "share_of_its_oxygens_on_Si": 0.39, "share_of_its_oxygens_on_Hf": 0.57}, "Pb": {"effective_coordination_number": 3.92, "oxygen_bond_angstrom": 2.374, "share_of_its_oxygens_on_Si": 0.33, "share_of_its_oxygens_on_Hf": 0.67}}, "Si_O_Si_bridges": 42, "oxygens_on_one_Si": 12, "O_O_bonds": 0}, "structure_from_the_learned_potentials": {"cell_angstrom": [10.5, 10.5, 29.0], "elements": "Si O O O O O Si Si Si O O Si O O O O Si O Si O O Si Si O O O Si O O Si O O Si Si O Si O Si O O Si Si Si O O O O O Si O O O O O O O O O Si O O O Si O Si O Si O O O Si O Hf Hf Hf O O O O O O O O O O O O Hf Hf Hf O O Hf Hf Hf O Hf Hf O Hf Hf O O O O O Hf O O O Hf Hf O Hf O O O Hf O Hf O O O O O O O O Hf O O O O O O Hf Hf Hf O Hf O O O O Al O Al Al O O Al O Al O Pb O O Pb O Al O O O", "tags": "1110001011101001010110000001010001111000110010010101001010110110100101012222112221122111111211222121212111221111211122122111122222122121222111221111111111111111111", "positions_angstrom": [[9.141, 5.706, 11.428], [8.854, 5.092, 9.968], [5.67, 0.696, 13.196], [1.648, 9.165, 5.756], [3.771, 7.743, 5.379], [7.476, 1.032, 6.02], [1.854, 2.464, 12.691], [8.667, 5.42, 8.433], [6.543, 7.126, 14.636], [1.776, 1.115, 11.787], [6.624, 1.308, 10.633], [5.131, 8.196, 6.166], [10.444, 10.48, 13.235], [7.151, 5.95, 8.313], [3.136, 3.356, 7.322], [7.697, 6.206, 15.232], [9.757, 3.975, 6.41], [8.591, 4.728, 12.561], [4.71, 3.02, 7.294], [4.511, 0.066, 10.065], [1.804, 4.444, 9.473], [0.182, 9.459, 6.372], [2.316, 7.725, 6.075], [6.136, 0.165, 8.042], [9.752, 8.157, 6.035], [8.655, 4.036, 7.599], [6.038, 0.501, 6.482], [1.272, 8.918, 11.536], [9.465, 2.635, 5.605], [1.71, 5.069, 11.011], [4.958, 1.707, 6.356], [1.26, 6.576, 5.656], [10.224, 6.617, 6.22], [2.411, 7.866, 12.105], [3.036, 2.125, 13.761], [6.995, 0.831, 12.204], [8.504, 9.856, 14.914], [5.891, 5.716, 7.324], [1.317, 1.88, 8.623], [0.708, 3.971, 7.127], [7.307, 8.28, 11.82], [5.611, 1.111, 9.375], [0.189, 0.71, 8.782], [9.818, 6.382, 7.792], [10.181, 0.973, 16.01], [0.458, 9.828, 7.948], [9.933, 0.17, 5.657], [7.708, 9.828, 12.088], [9.016, 1.282, 6.373], [2.266, 3.836, 11.919], [6.062, 6.858, 6.15], [10.383, 0.306, 10.338], [9.345, 1.273, 7.994], [4.539, 5.926, 8.215], [3.635, 8.042, 9.883], [2.402, 7.455, 7.685], [8.528, 7.255, 11.422], [9.585, 5.311, 5.482], [0.668, 10.417, 11.748], [2.577, 6.412, 11.322], [4.741, 8.423, 7.736], [3.792, 8.82, 12.135], [10.059, 10.241, 14.835], [5.104, 2.772, 8.838], [4.579, 9.061, 10.716], [5.697, 9.625, 5.659], [1.774, 3.389, 8.192], [0.261, 5.614, 11.478], [5.662, 4.224, 6.724], [6.23, 8.5, 15.523], [3.788, 7.325, 8.492], [6.08, 8.424, 10.743], [4.407, 4.542, 23.182], [7.907, 9.794, 23.2], [6.156, 1.877, 22.085], [7.907, 0.762, 21.807], [2.681, 7.677, 19.727], [8.878, 3.547, 15.06], [6.158, 8.5, 23.569], [4.408, 3.288, 21.597], [7.91, 8.543, 21.614], [5.024, 6.543, 14.98], [8.047, 1.887, 12.783], [6.154, 5.689, 23.614], [6.153, 0.443, 23.621], [8.206, 4.741, 17.687], [2.256, 4.644, 19.503], [2.274, 6.226, 18.072], [4.592, 8.648, 19.482], [6.233, 5.94, 18.069], [6.142, 7.304, 19.941], [4.407, 0.761, 21.8], [9.672, 6.063, 18.351], [2.696, 1.241, 18.073], [4.406, 9.796, 23.196], [0.906, 0.762, 21.8], [0.906, 4.543, 23.187], [7.992, 3.389, 19.467], [4.409, 8.541, 21.613], [6.066, 0.918, 18.314], [7.905, 4.541, 23.185], [9.833, 4.57, 19.668], [2.657, 0.446, 23.618], [0.831, 2.433, 18.107], [6.213, 9.9, 19.747], [5.019, 7.72, 17.713], [2.658, 7.131, 22.094], [9.653, 3.25, 23.56], [9.49, 9.914, 19.441], [2.062, 7.481, 13.616], [4.179, 3.746, 19.529], [0.714, 8.802, 19.55], [9.66, 8.502, 23.57], [7.835, 8.706, 19.398], [9.691, 2.096, 19.958], [4.118, 10.326, 18.475], [7.907, 6.017, 21.802], [9.656, 1.88, 22.089], [6.12, 4.474, 16.463], [9.658, 7.133, 22.095], [2.658, 5.69, 23.615], [0.577, 9.136, 15.417], [7.596, 9.98, 17.657], [7.97, 1.988, 18.009], [2.654, 2.204, 19.975], [2.658, 3.25, 23.552], [0.902, 3.289, 21.603], [9.658, 0.445, 23.621], [2.657, 1.879, 22.083], [7.906, 3.29, 21.6], [3.594, 9.313, 15.152], [9.656, 5.69, 23.615], [0.908, 6.014, 21.801], [1.236, 10.364, 18.438], [0.907, 8.54, 21.613], [9.809, 0.983, 18.123], [0.907, 9.796, 23.196], [6.157, 7.132, 22.093], [6.156, 3.248, 23.554], [4.244, 0.696, 14.683], [6.303, 2.094, 19.976], [6.202, 4.595, 19.52], [4.408, 6.015, 21.796], [2.657, 8.502, 23.567], [7.796, 4.581, 15.908], [0.729, 5.226, 17.32], [0.841, 3.421, 19.725], [9.043, 3.204, 13.294], [3.002, 1.381, 16.172], [9.596, 7.4, 20.006], [4.478, 7.969, 16.01], [4.499, 2.426, 18.109], [7.147, 9.945, 15.937], [0.645, 7.547, 18.065], [4.135, 4.533, 15.626], [5.809, 0.658, 16.109], [6.669, 7.55, 13.118], [0.66, 3.13, 15.686], [2.797, 7.228, 16.337], [2.033, 8.315, 15.102], [4.161, 5.283, 17.999], [0.341, 2.794, 13.298], [7.92, 7.203, 18.036]]}, "structure_after_r2SCAN": {"cell_angstrom": [10.5, 10.5, 29.0], "elements": "Si O O O O O Si Si Si O O Si O O O O Si O Si O O Si Si O O O Si O O Si O O Si Si O Si O Si O O Si Si Si O O O O O Si O O O O O O O O O Si O O O Si O Si O Si O O O Si O Hf Hf Hf O O O O O O O O O O O O Hf Hf Hf O O Hf Hf Hf O Hf Hf O Hf Hf O O O O O Hf O O O Hf Hf O Hf O O O Hf O Hf O O O O O O O O Hf O O O O O O Hf Hf Hf O Hf O O O O Al O Al Al O O Al O Al O Pb O O Pb O Al O O O", "tags": "1110001011101001010110000001010001111000110010010101001010110110100101012222112221122111111211222121212111221111211122122111122222122121222111221111111111111111111", "positions_angstrom": [[9.286, 5.804, 11.341], [8.914, 5.081, 9.958], [5.908, 0.781, 13.047], [1.648, 9.165, 5.756], [3.771, 7.743, 5.379], [7.476, 1.032, 6.02], [2.026, 2.51, 12.477], [8.667, 5.42, 8.433], [6.823, 7.286, 14.46], [1.935, 1.2, 11.526], [6.772, 1.386, 10.503], [5.131, 8.196, 6.166], [10.75, 10.572, 13.131], [7.151, 5.95, 8.313], [3.136, 3.356, 7.322], [7.978, 6.393, 15.106], [9.757, 3.975, 6.41], [8.754, 4.876, 12.53], [4.71, 3.02, 7.294], [4.595, 0.152, 10.091], [1.842, 4.479, 9.417], [0.182, 9.459, 6.372], [2.316, 7.725, 6.075], [6.136, 0.165, 8.042], [9.752, 8.157, 6.035], [8.655, 4.036, 7.599], [6.038, 0.501, 6.482], [1.496, 8.99, 11.39], [9.465, 2.635, 5.605], [1.839, 5.132, 10.92], [4.958, 1.707, 6.356], [1.26, 6.576, 5.656], [10.224, 6.617, 6.22], [2.613, 7.914, 11.959], [3.216, 2.125, 13.514], [7.211, 0.925, 12.036], [8.764, 9.994, 14.72], [5.891, 5.716, 7.324], [1.317, 1.88, 8.623], [0.708, 3.971, 7.127], [7.5, 8.388, 11.623], [5.667, 1.166, 9.335], [0.189, 0.71, 8.782], [9.818, 6.382, 7.792], [10.466, 1.095, 15.829], [0.458, 9.828, 7.948], [9.933, 0.17, 5.657], [7.917, 9.924, 11.913], [9.016, 1.282, 6.373], [2.455, 3.919, 11.808], [6.062, 6.858, 6.15], [10.407, 0.304, 10.33], [9.345, 1.273, 7.994], [4.539, 5.926, 8.215], [3.703, 8.132, 9.858], [2.402, 7.455, 7.685], [8.718, 7.361, 11.233], [9.585, 5.311, 5.482], [0.865, 10.469, 11.617], [2.75, 6.44, 11.204], [4.741, 8.423, 7.736], [4.008, 8.843, 12.092], [10.324, 10.34, 14.701], [5.104, 2.772, 8.838], [4.723, 9.123, 10.641], [5.697, 9.625, 5.659], [1.774, 3.389, 8.192], [0.404, 5.706, 11.383], [5.662, 4.224, 6.724], [6.472, 8.681, 15.292], [3.788, 7.325, 8.492], [6.237, 8.52, 10.59], [4.685, 4.755, 22.918], [8.185, 10.008, 22.936], [6.434, 2.091, 21.822], [8.185, 0.976, 21.544], [2.958, 7.848, 19.492], [9.142, 3.635, 14.893], [6.436, 8.713, 23.306], [4.686, 3.502, 21.333], [8.188, 8.757, 21.351], [5.321, 6.674, 14.821], [8.254, 1.997, 12.607], [6.432, 5.903, 23.351], [6.431, 0.657, 23.358], [8.472, 4.919, 17.451], [2.536, 4.814, 19.245], [2.544, 6.379, 17.831], [4.858, 8.832, 19.224], [6.5, 6.114, 17.759], [6.416, 7.511, 19.689], [4.685, 0.975, 21.536], [9.943, 6.253, 18.085], [2.954, 1.42, 17.84], [4.684, 10.01, 22.933], [1.184, 0.976, 21.537], [1.184, 4.757, 22.924], [8.258, 3.594, 19.202], [4.687, 8.755, 21.35], [6.322, 1.105, 18.064], [8.183, 4.755, 22.922], [10.113, 4.772, 19.409], [2.934, 0.659, 23.354], [1.098, 2.625, 17.863], [6.478, 10.098, 19.49], [5.278, 7.904, 17.47], [2.936, 7.345, 21.831], [9.931, 3.463, 23.297], [9.759, 10.091, 19.19], [2.217, 7.53, 13.463], [4.483, 3.925, 19.258], [0.988, 8.976, 19.29], [9.938, 8.716, 23.307], [8.097, 8.892, 19.133], [9.971, 2.302, 19.711], [4.367, 10.508, 18.243], [8.185, 6.231, 21.538], [9.934, 2.094, 21.826], [6.405, 4.575, 16.21], [9.936, 7.346, 21.832], [2.936, 5.904, 23.351], [0.8, 9.213, 15.306], [7.866, 10.167, 17.414], [8.237, 2.178, 17.779], [2.942, 2.395, 19.725], [2.936, 3.464, 23.289], [1.18, 3.503, 21.34], [9.936, 0.659, 23.358], [2.935, 2.092, 21.82], [8.184, 3.504, 21.336], [3.792, 9.437, 14.958], [9.934, 5.904, 23.352], [1.186, 6.228, 21.537], [1.504, 10.55, 18.221], [1.185, 8.754, 21.35], [10.071, 1.156, 17.899], [1.185, 10.01, 22.932], [6.435, 7.346, 21.83], [6.433, 3.461, 23.291], [4.454, 0.802, 14.472], [6.542, 2.323, 19.716], [6.485, 4.812, 19.243], [4.686, 6.228, 21.533], [2.935, 8.716, 23.304], [8.078, 4.723, 15.68], [0.992, 5.4, 17.053], [1.108, 3.62, 19.462], [9.255, 3.3, 13.126], [3.261, 1.573, 15.952], [9.867, 7.592, 19.742], [4.726, 8.115, 15.773], [4.766, 2.607, 17.842], [7.388, 10.128, 15.702], [0.935, 7.713, 17.824], [4.438, 4.623, 15.326], [6.048, 0.819, 15.901], [6.899, 7.641, 12.929], [0.943, 3.304, 15.451], [3.079, 7.331, 16.103], [2.248, 8.405, 14.919], [4.44, 5.441, 17.729], [0.522, 2.855, 13.089], [8.184, 7.388, 17.786]]}, "run_times": ["melt and quench of 2 cells with the learned potential PET-MAD, 64 runs (163 atoms): 2,264 to 5,360 s each on 4 vCPUs (AMD EPYC, Intel Xeon).", "r²SCAN relaxation, 128 runs (163 atoms): 98 to 851 s each on 16 vCPUs (AMD EPYC, Intel Xeon).", "HSE06 single point, 4 runs (163 atoms): 408 to 839 s each on 16 vCPUs (AMD EPYC, Intel Xeon)."]}